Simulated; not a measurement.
{"formula": "Rb", "space_group": "Im-3m", "property": "relaxed structure and ground state", "method": {"name": "B3LYP", "program": "dft", "in_general": "The crystal is relaxed with density functional theory in a plane-wave PAW code, using B3LYP, a hybrid functional that was fitted to molecules, with a fifth of exact exchange, with spin. DFT starts from a learned potential's guess (PET-MAD or PET-OMat) where that lies near the starting structure, and from the starting structure too where the guess goes far. A few collinear magnetic orders are tried wherever a moment survives, and the relaxation keeps the starting symmetry unless such an order lowers it. All this is at 0 K, for perfectly ordered crystals, without zero-point energy, spin–orbit coupling, a Hubbard U or long-range dispersion forces. Here r²SCAN relaxes each crystal first and searches its magnetic orders. B3LYP then relaxes it again on a coarser k-mesh, and its energy is corrected to the usual mesh by the change that r²SCAN shows between the two. In HSE06, where we tested it, that leaves an error of about 2 meV per atom in an insulator, and up to 20 in a metal. Where both functionals give a crystal no moments and a gap of over 0.15 eV, and r²SCAN shows that the coarser mesh displaces its structure, that is corrected in the same way."}, "notes": ["B3LYP began from r²SCAN's result, and ran on a coarser k-mesh. Its energy is corrected to the usual mesh by the change that r²SCAN shows between the two, which in a metal leaves it uncertain by 5 to 20 meV per atom."], "structure": {"cell": {"a": 5.747}, "sites": [["Rb", "2a", 0, 0, 0]], "relaxed_in": "B3LYP", "starting_structure": "a measured one from the Crystallography Open Database", "before_relaxation": {"space_group": "Im-3m", "cell": {"a": 5.609}, "sites": [["Rb", "2a", 0, 0, 0]]}}, "values": {"volume_Å3_per_atom": 94.9, "density_g_per_cm3": 1.5, "formation_energy_eV_per_atom": 0.0, "band_gap_eV": 0.0, "magnetic_order": "none"}, "measured": ["Measured at 77 K: a = 5.609 Å (Kelly and Pearson, Canadian Journal of Physics, 1955; COD 9012877). The relaxed volume is 7.6% larger."], "notes_on_the_results": {"notes": ["Relaxed Rb: space group Im-3m, 1 atom in the primitive cell, 94.90 Å³ per atom, 1.50 g/cm³", "Neighbours: Rb has 8 Rb at 4.98 Å [cube].", "Formation energy: 0.000 eV per atom, from bcc Rb (space group Im-3m).", "Magnetism: no moments.", "r²SCAN had relaxed the crystal to 94.90 Å³ per atom.", "Band gap (B3LYP): none, so it is a metal."]}, "run_times": {"this_calculation": ["r²SCAN single point, 3 runs (1 atom): from 1 s (8×8×8 k-mesh) to 3 s (5×5×5 k-mesh, spin-polarised) on 4 vCPUs, summing to 6 s.", "r²SCAN relaxation, 3 runs (1 atom): from 6 s (2,048 k-points, 2 steps) to 19 s (10×10×10 k-mesh, spin-polarised, 4 steps) on 4 vCPUs (Intel Xeon), summing to 40 s.", "B3LYP relaxation (1 atom, 8×8×8 k-mesh, 2 steps): 13 s on 16 vCPUs (AMD EPYC).", "Together these used 6.5 vCPU-minutes."]}}